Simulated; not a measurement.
{"formula": "VFe4Ge", "space_group": "C2/m", "property": "electric field gradients and quadrupole couplings", "method": {"name": "r²SCAN", "program": "dft", "known_error": "In our tests on 74 crystals, none a known magnet or with a U, 83 quadrupole couplings lay typically 10% from the measured ones, but small ones can be far off, and in four salts with nearly degenerate d orbitals Fe's Mössbauer splittings were mostly 1.6 to 3 times too large."}, "notes": ["The gradients are for atoms at rest. Vzz is the tensor's principal value of largest size. A coupling is the size of eQVzz/h, for the isotope's tabulated quadrupole moment Q (Stone, IAEA, INDC(NDS)-0833, 2021). A site's number counts its element's sites in the structure's order.", "The gradients are those of the magnetic state, whose order, uneven filling of the orbitals or slight distortion can give a site a gradient or an asymmetry that the structure's symmetry forbids. Where it makes a site's atoms differ, the largest is given. An NQR line leaves out the hyperfine field of that order, which would split it.", "The remaining notes are on the crystal's structure and ground state.", "r²SCAN puts the magnetic metals Cr, Fe and Co too low in energy beside many of their compounds, so one that has been made can seem unstable, most of all where that element is among its competing phases.", "r²SCAN can give a metal moments that are too large, or that the real one lacks, and can choose the wrong order."], "caution": "Some of these results are doubtful; see the notes after them.", "values": {"sites": {"V": {"Vzz_1e21_V_per_m2": 2.9, "asymmetry": 0.04, "Vzz_axis": "along c", "isotope": "51V", "quadrupole_coupling_size_MHz": 3.65, "highest_NQR_line_MHz": 0.782}, "Fe1": {"Vzz_1e21_V_per_m2": -2.17, "asymmetry": 0.39}, "Fe2": {"Vzz_1e21_V_per_m2": -1.59, "asymmetry": 0.73}, "Ge": {"Vzz_1e21_V_per_m2": 4.91, "asymmetry": 0.4, "isotope": "73Ge", "quadrupole_coupling_size_MHz": 23.3, "highest_NQR_line_MHz": 3.83}}}, "structure": {"cell": {"a": 8.854, "b": 3.046, "c": 5.758, "beta": 108.7}, "sites": [["V", "2a", 0, 0, 0], ["Fe", "4i", 0.327, 0, 0.6677], ["Fe", "4i", 0.3314, 0, 0.1599], ["Ge", "2c", 0, 0, 0.5]], "relaxed_in": "r²SCAN", "starting_structure": "a calculated one from the Alexandria database"}, "ground_state": {"method": "r²SCAN", "program": "dft", "energy_above_hull_meV_per_atom": 82, "magnetic_order": "ferrimagnetic"}, "notes_on_the_results": {"notes": ["By Löwdin's projections, V's d orbitals hold 3.96 electrons, and dxy + dx²−y² − (dxz + dyz)/2 − dz² is +0.04, with z along the axis of Vzz. These counts move charge from anions to cations, so they compare only between sites with like neighbours, and to about 0.03 electron. A positive imbalance makes Vzz more positive, but uneven p orbitals, which aren't counted, often outweigh it.", "At Fe1, Fe2 and Ge, a coarser mesh of k-points may change the gradient by up to a quarter, or by 0.04 × 10²¹ V/m² where it is small."]}, "run_times": {"this_property": ["r²SCAN single point with electric field gradients, 2 runs (6 atoms, spin-polarised): 83 s (2,904 k-points) and 3.2 min (6,272 k-points) on 16 vCPUs (AMD EPYC).", "r²SCAN single point (6 atoms, 1,152 k-points, spin-polarised): 36 s on 16 vCPUs (AMD EPYC).", "Together these used 83 vCPU-minutes."]}}